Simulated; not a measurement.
{"formula": "CaGaGe3", "space_group": "P2_1/m", "property": "optical response and colour of a metal", "method": {"name": "r²SCAN", "program": "dft", "known_error": "In our tests on 21 metals, its reflectance near 633 nm missed the measured one by 4 percentage points in the median, but by 19 to 28 in copper, TiN and AuAl₂, and in an earlier test by 38 in VN."}, "notes": ["The spectrum is that of independent particles, without local fields or spin–orbit coupling. The free electrons' damping isn't calculated, but taken as 0.1 eV. The transitions between bands are smeared by 0.1 eV, and their lifetimes, which would smooth peaks and dips, are left out.", "A reflectance is a flat surface's at normal incidence, and the colour is that of its mirror reflection in daylight. They and ε are means over polarisations. The film is free-standing and has that mean ε, and the sunlight is AM1.5G. The sphere is far smaller than the wavelength, and a value for a range is a mean over photon energy.", "The lowest plasmon is taken as the first energy at which ε₁ rises through zero with an ε₂ under 2, or under 5 if that zero is sharp. The strongest peak of energy loss can lie far higher. Over 8 eV ε₁ often grazes zero, so the plasmon can be many eV wide, and another zero could have counted. Its energy hasn't been tested against measurement."], "values": {"unscreened_plasma_energy_of_free_electrons_eV": 3.18, "least_unscreened_plasma_energy_over_polarisations_eV": 2.21, "polarisation_of_plasmon_and_onset": "in the direction in which the crystal conducts best", "lowest_plasmon_eV": 14.95, "interband_onset_eV": null, "reflectance_percent": {"450 nm": 49, "550 nm": 47, "633 nm": 46, "650 nm": 46}, "permittivity_at_633_nm": {"ε1": 13, "ε2": 19}, "interband_ε2": {"0.5 eV": 4.6, "0.75 eV": 5.5, "1 eV": 9.5, "1.25 eV": 12, "1.5 eV": 15, "2 eV": 19, "3 eV": 19, "5 eV": 8.3}, "colour_CIELAB": {"L*": 74, "a*": 0, "b*": -2, "C*": 2}, "sunlight_absorbed_by_an_opaque_piece_percent": 53, "daylight_through_a_10_nm_film_percent": 22, "width_of_hyperbolic_range_eV": 0.28, "absorption_of_a_small_sphere_in_water_um2_per_um3": {"400 to 700 nm": 9.4, "700 to 1350 nm": 4.8}, "mean_interband_ε2_from_800_to_2500_nm": 9.4}, "structure": {"cell": {"a": 4.258, "b": 8.208, "c": 6.758, "beta": 106.62}, "sites": [["Ca", "2e", 0.0033, 0.25, 0.0062], ["Ga", "2e", 0.2923, 0.25, 0.5969], ["Ge", "2e", 0.6949, 0.25, 0.3899], ["Ge", "4f", 0.4635, 0.0034, 0.8132]], "relaxed_in": "r²SCAN", "starting_structure": "a calculated one from the Alexandria database"}, "ground_state": {"method": "r²SCAN", "program": "dft", "energy_above_hull_meV_per_atom": 112, "magnetic_order": "none"}, "notes_on_the_results": {"notes": ["The free electrons' plasma energy is 3.18 eV (4.0 perpendicular to the bc plane, 3.0 along c and 2.2 along b). The plasmon is given for light polarised in the direction in which the crystal conducts best. That polarisation's ε₁ first rises through zero at 1.05 eV, but with an ε₂ of 8.6 that is too damped to count as a plasmon. The lowest zero that is sharp, or has little loss, is the plasmon at 14.95 eV.", "Up to 8 eV, the mean ε₂ of the transitions between bands has a local peak of 20 at 2.2 eV. For light polarised in the direction in which the crystal conducts best, the ε₂ of the transitions between bands is already over 1 at 0.3 eV, the lowest energy that is looked at, so no onset is given. A clear window, in which it stays under 1 just above the plasmon, is looked for only where the plasmon lies under 5 eV.", "At 633 nm, by axis, ε is 7.0 + 8.8i perpendicular to the bc plane, 9.1 + 28i along c and 22 + 21i along b. Depending on the polarisation, the reflectance runs from 32 to 56%, a contrast of 23 points by the unrounded values.", "Between 0.5 and 5 eV, a small sphere of it in water absorbs with its most prominent peak at 1.02 eV, where its cross-section for each volume is 5.4 μm² per μm³ and ε is −0.76 + 7.5i for the polarisation that absorbs most. By 5 eV that cross-section has risen further, to 57. The sphere's plasmon needs ε₁ near −3.5 and a small ε₂.", "From 0.53 eV to 0.81 eV the crystal is hyperbolic: ε₁ is negative for one polarisation and positive for another, and in both larger in size than ε₂. The loss matters least at 0.63 eV, where ε is −24 + 10i nearly perpendicular to the bc plane and 12 + 5.1i along b. Its lower end is set by the positive ε₁, and just beyond it ε is 6.3 + 6.4i along b. Its upper end is set by the negative ε₁, and just beyond it ε is −7.7 + 8.2i at 8° from a."]}, "run_times": {"this_property": ["r²SCAN single point with independent-particle optics (10 atoms, 264 k-points, 132-point k-mesh for the optics, 140 bands, k·p interpolation between the k-points): 38 s on 16 vCPUs (Intel Xeon)."]}}